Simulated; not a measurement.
{"formula": "C4H14Br2N2", "space_group": "P2_1/c", "property": "spin–orbit splittings at the band edges", "method": {"name": "r²SCAN with spin–orbit coupling", "program": "dft", "known_error": "In our tests on 11 semiconductors with no atom heavier than tellurium, r²SCAN's split-off energies were typically 5% under the measured ones (in Carrier and Wei, arXiv:cond-mat/0403409), while its gaps are usually too narrow, and its spin splittings have had only one test against measurement (Sakano et al., arXiv:1205.3005)."}, "notes": ["The bands, and so the gap, were made self-consistent with spin–orbit coupling, with no atom moved.", "The crystal has an inversion, which with time reversal keeps every level twofold, so no band's spins are split.", "Coordinates of k are in the reciprocal axes of the conventional cell.", "The remaining notes are on the crystal's structure and ground state.", "In a crystal of molecules, the gap in r²SCAN+rVV10 was typically 35 to 45% narrower than by G₀W₀ in our tests."], "values": {"r²SCAN_gap_without_the_coupling_eV": 5.41, "r²SCAN_gap_with_the_coupling_eV": 5.35, "valence_top_at": "zone-boundary point k = (0.5, 0, 0)", "conduction_bottom_at": "Γ", "valence_spin_splitting_meV": 0, "valence_spin_splitting_coefficient_α_eV_Å": 0, "conduction_spin_splitting_meV": 0, "conduction_spin_splitting_coefficient_α_eV_Å": 0}, "structure": {"cell": {"a": 4.578, "b": 8.494, "c": 11.191, "beta": 93.37}, "sites": [["C", "4e", 0.0775, 0.2021, 0.0713], ["C", "4e", 0.0983, 0.5599, 0.4717], ["H", "4e", -0.0072, 0.5798, 0.8499], ["H", "4e", 0.1848, 0.2582, -0.0023], ["H", "4e", 0.2042, 0.5065, 0.3963], ["H", "4e", 0.2206, 0.7227, 0.8061], ["H", "4e", 0.2419, 0.1701, 0.1419], ["H", "4e", 0.2711, 0.5977, 0.5374], ["H", "4e", 0.268, 0.6384, 0.9424], ["N", "4e", 0.1152, 0.6772, 0.8778], ["Br", "4e", 0.3866, 0.603, 0.1598]], "relaxed_in": "r²SCAN+rVV10", "starting_structure": "a measured one from the Crystallography Open Database"}, "ground_state": {"method": "r²SCAN+rVV10", "program": "dft", "energy_above_hull_meV_per_atom": 60, "magnetic_order": "none"}, "notes_on_the_results": {"notes": ["Without the coupling, neither edge is a threefold level that lies clear of the other bands, so no split-off energy is given."]}, "run_times": {"this_property": ["r²SCAN single point (44 atoms, 24 k-points): 11 s on 4 vCPUs (AMD EPYC).", "r²SCAN single point (44 atoms, 96 k-points): 9 s on 16 vCPUs (AMD EPYC).", "r²SCAN single point with band energies, 3 runs (44 atoms, 24 k-points): from 4 s (bands at 19 k-points) to 8 s (bands at 63 k-points) on 16 vCPUs, summing to 18 s.", "r²SCAN+SOC single point with band energies (44 atoms, 24 k-points, with a search for the band edges over many further k-points): 18 s on 16 vCPUs (AMD EPYC).", "Together these used 13 vCPU-minutes."]}}